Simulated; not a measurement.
{"material": "In₀.₁₂₅Al₀.₈₇₅N/In₀.₀₆₂₅Ga₀.₉₃₇₅N on GaN(10−10)", "family": "junctions of wurtzite nitrides and oxides", "design": {"substrate": "GaN", "face": "10-10", "first": "In0.125Al0.875N", "second": "In0.0625Ga0.9375N"}, "junction": "In₀.₁₂₅Al₀.₈₇₅N/In₀.₀₆₂₅Ga₀.₉₃₇₅N on GaN(10−10)", "substrate": "GaN", "face": "10-10", "method": "VASP. Each layer is strained to the substrate's lattice and relaxed in r²SCAN+rVV10. Its band edges are HSE06's, plus the shift that spin–orbit coupling gives the valence edge in r²SCAN. A superlattice of the two, relaxed in r²SCAN, lines them up. An alloy's conduction edge is the centre of its lowest unfolded valley.", "check_against_measurements": {"summary": "Against ten measured wurtzite junctions, all with GaN or ZnO as one side, changes in the barrier for holes were worse than predicting none. That comes from ScAlN on GaN, which missed a second-hand value (Jin et al., 2020, as quoted by Lonergan et al., 2026) by 0.79 eV. Our DFT code gives the same barrier within 0.01, and the cause is unchecked. Scandium was left out of these rules after that was seen. The other nine missed by 0.07 on average, where their measured barriers average only 0.11 and none is over 0.25, so they miss the bar too. Of four barriers for electrons, two came out at about half the measured value, and one at over twice it. Larger barriers are unchecked, and the gaps weren't scored.", "properties": {"barrier for electrons": {"bar": "missed, with only four measured junctions against the six needed, which were 0.18 eV off on barriers that average 0.33", "least_change_taken_as_resolved": "0.35 eV"}, "barrier for holes": {"bar": "missed, with an error in a change of 0.25 eV, or 0.09 without one junction with scandium, where predicting no change has 0.17 and the bar is half of that", "least_change_taken_as_resolved": "0.35 eV"}}, "failed": {"barrier for holes, counting one junction with scandium, which was then left out of the family": "an error in a change of 0.25 eV, against a bar of 0.09 and 0.17 for predicting no change"}}, "limits": "The atoms are at rest and the interfaces abrupt. Each layer is taken as coherent and uniform, whether or not it could be grown so. This method's gaps are mostly too small, by up to about 0.3 eV in cubic III–V compounds, 0.5 in cubic II–VI ones and 0.9 in ZnO, so it can close a narrow gap that is really open. An alloy's small cell can split its top valence bands without any strain, which lifts its valence edge. The small cell also mixes the valleys, so the conduction edge can lie 0.3 eV above the cell's lowest level, and is then uncertain by about 0.1.", "definition": "A barrier is the step in energy that a carrier meets in passing from the first layer into the second, as the mean of the superlattice's two interfaces. For electrons it is the second layer's conduction edge less the first's, and for holes the first layer's valence edge less the second's.", "barriers_eV": {"HSE06": {"electrons": -0.655, "holes": -0.5}, "HSE06 with spin–orbit coupling": {"electrons": -0.655, "holes": -0.492}}, "alignment_as_calculated": "of type I, with both carriers in the second layer", "first_layer": {"material": "In0.125Al0.875N", "cell": "one special quasirandom structure of 32 atoms", "unstrained_a_by_Vegards_law_A": 3.157, "mean_strain_in_plane_percent": 1.56, "strain_along_growth_axis_percent": -0.93, "mean_tensile_stress_in_plane_GPa": 5.9, "mean_bond_lengths_A": {"Al–N": 1.915, "In–N": 2.104}, "band_gap_eV": {"HSE06": 4.138, "HSE06 with spin–orbit coupling": 4.139}, "HSE06_valleys_above_conduction_edge_eV": {"Γ": [0.0], "U": [1.44, 1.43, 1.44], "K": [1.73], "M": [2.34, 2.3, 2.34]}, "r2SCAN_splitting_of_top_two_valence_bands_by_strain_and_the_cells_low_symmetry_eV": 0.182, "structure_before_relaxing": {"cell_A": [[10.362, 0.0, 0.0], [0.0, 6.364, 0.0], [0.0, -3.182, 5.418]], "symbols": ["In", "N", "Al", "N", "Al", "N", "In", "N", "Al", "N", "Al", "N", "Al", "N", "Al", "N", "Al", "N", "Al", "N", "Al", "N", "Al", "N", "Al", "N", "Al", "N", "Al", "N", "Al", "N"], "positions_A": [[1.295, 0.0, 1.806], [3.238, 0.0, 1.806], [3.886, 1.591, 0.903], [0.648, 1.591, 0.903], [1.295, -1.591, 4.515], [3.238, -1.591, 4.515], [3.886, 0.0, 3.612], [0.648, 0.0, 3.612], [1.295, 3.182, 1.806], [3.238, 3.182, 1.806], [3.886, 4.773, 0.903], [0.648, 4.773, 0.903], [1.295, 1.591, 4.515], [3.238, 1.591, 4.515], [3.886, 3.182, 3.612], [0.648, 3.182, 3.612], [6.476, 0.0, 1.806], [8.419, 0.0, 1.806], [9.067, 1.591, 0.903], [5.829, 1.591, 0.903], [6.476, -1.591, 4.515], [8.419, -1.591, 4.515], [9.067, 0.0, 3.612], [5.829, 0.0, 3.612], [6.476, 3.182, 1.806], [8.419, 3.182, 1.806], [9.067, 4.773, 0.903], [5.829, 4.773, 0.903], [6.476, 1.591, 4.515], [8.419, 1.591, 4.515], [9.067, 3.182, 3.612], [5.829, 3.182, 3.612]]}, "structure_after_relaxing": {"cell_A": [[10.362, 0.0, 0.0], [0.0, 6.364, 0.0], [0.0, -3.182, 5.417]], "symbols": ["In", "N", "Al", "N", "Al", "N", "In", "N", "Al", "N", "Al", "N", "Al", "N", "Al", "N", "Al", "N", "Al", "N", "Al", "N", "Al", "N", "Al", "N", "Al", "N", "Al", "N", "Al", "N"], "positions_A": [[1.288, -0.0, 1.783], [3.412, -0.0, 1.668], [3.922, 1.598, 0.891], [0.554, 1.726, 0.853], [1.225, -1.593, 4.529], [3.148, -1.713, 4.589], [3.957, 0.0, 3.671], [0.573, 0.0, 3.757], [1.268, 3.182, 1.794], [3.249, 3.182, 1.794], [3.922, 4.766, 0.891], [0.554, 4.638, 0.853], [1.225, 1.593, 4.529], [3.148, 1.713, 4.589], [3.845, 3.182, 3.632], [0.631, 3.182, 3.611], [6.521, -0.0, 1.772], [8.455, -0.0, 1.781], [9.025, 1.614, 0.899], [5.865, 1.6, 0.891], [6.53, -1.615, 4.51], [8.435, -1.614, 4.504], [9.013, 0.0, 3.629], [6.09, -0.0, 3.618], [6.464, 3.182, 1.805], [8.384, 3.182, 1.808], [9.025, 4.75, 0.899], [5.865, 4.764, 0.891], [6.53, 1.615, 4.51], [8.435, 1.614, 4.504], [9.06, 3.182, 3.604], [5.813, 3.182, 3.621]]}}, "second_layer": {"material": "In0.0625Ga0.9375N", "cell": "one special quasirandom structure of 32 atoms", "unstrained_a_by_Vegards_law_A": 3.204, "mean_strain_in_plane_percent": -0.66, "strain_along_growth_axis_percent": 0.49, "mean_tensile_stress_in_plane_GPa": -2.8, "mean_bond_lengths_A": {"Ga–N": 1.946, "In–N": 2.09}, "band_gap_eV": {"HSE06": 2.983, "HSE06 with spin–orbit coupling": 2.991}, "HSE06_valleys_above_conduction_edge_eV": {"Γ": [0.0], "U": [2.27, 2.33, 2.27], "M": [3.13, 3.36, 3.13], "K": [3.27]}, "r2SCAN_splitting_of_top_two_valence_bands_by_strain_and_the_cells_low_symmetry_eV": 0.067, "structure_before_relaxing": {"cell_A": [[10.362, 0.0, 0.0], [0.0, 6.364, 0.0], [0.0, -3.182, 5.572]], "symbols": ["In", "N", "Ga", "N", "Ga", "N", "Ga", "N", "Ga", "N", "Ga", "N", "Ga", "N", "Ga", "N", "Ga", "N", "Ga", "N", "Ga", "N", "Ga", "N", "Ga", "N", "Ga", "N", "Ga", "N", "Ga", "N"], "positions_A": [[1.295, 0.0, 1.857], [3.238, 0.0, 1.857], [3.886, 1.591, 0.929], [0.648, 1.591, 0.929], [1.295, -1.591, 4.643], [3.238, -1.591, 4.643], [3.886, 0.0, 3.714], [0.648, 0.0, 3.714], [1.295, 3.182, 1.857], [3.238, 3.182, 1.857], [3.886, 4.773, 0.929], [0.648, 4.773, 0.929], [1.295, 1.591, 4.643], [3.238, 1.591, 4.643], [3.886, 3.182, 3.714], [0.648, 3.182, 3.714], [6.476, 0.0, 1.857], [8.419, 0.0, 1.857], [9.067, 1.591, 0.929], [5.829, 1.591, 0.929], [6.476, -1.591, 4.643], [8.419, -1.591, 4.643], [9.067, 0.0, 3.714], [5.829, 0.0, 3.714], [6.476, 3.182, 1.857], [8.419, 3.182, 1.857], [9.067, 4.773, 0.929], [5.829, 4.773, 0.929], [6.476, 1.591, 4.643], [8.419, 1.591, 4.643], [9.067, 3.182, 3.714], [5.829, 3.182, 3.714]]}, "structure_after_relaxing": {"cell_A": [[10.362, 0.0, 0.0], [0.0, 6.364, 0.0], [0.0, -3.182, 5.577]], "symbols": ["In", "N", "Ga", "N", "Ga", "N", "Ga", "N", "Ga", "N", "Ga", "N", "Ga", "N", "Ga", "N", "Ga", "N", "Ga", "N", "Ga", "N", "Ga", "N", "Ga", "N", "Ga", "N", "Ga", "N", "Ga", "N"], "positions_A": [[1.3, -0.0, 1.867], [3.411, 0.0, 1.866], [3.919, 1.605, 0.918], [0.592, 1.684, 0.867], [1.281, -1.584, 4.655], [3.243, -1.588, 4.655], [3.92, -0.0, 3.734], [0.591, 0.0, 3.826], [1.281, 3.182, 1.848], [3.242, 3.182, 1.859], [3.919, 4.759, 0.918], [0.592, 4.68, 0.867], [1.281, 1.584, 4.655], [3.243, 1.588, 4.655], [3.869, 3.182, 3.714], [0.662, 3.182, 3.709], [6.469, 0.0, 1.862], [8.43, 0.0, 1.866], [9.025, 1.605, 0.918], [5.861, 1.598, 0.919], [6.472, -1.599, 4.645], [8.409, -1.603, 4.646], [9.024, -0.0, 3.735], [5.861, -0.0, 3.722], [6.472, 3.182, 1.869], [8.41, 3.182, 1.877], [9.025, 4.759, 0.918], [5.861, 4.766, 0.919], [6.472, 1.599, 4.645], [8.409, 1.603, 4.646], [9.064, 3.182, 3.714], [5.819, 3.182, 3.711]]}}, "superlattice_before_relaxing": {"cell_A": [[10.362, 0.0, 0.0], [0.0, 6.364, 0.0], [0.0, 0.0, 21.988]], "symbols": ["In", "N", "Al", "N", "Al", "N", "In", "N", "Al", "N", "Al", "N", "Al", "N", "Al", "N", "Al", "N", "Al", "N", "Al", "N", "Al", "N", "Al", "N", "Al", "N", "Al", "N", "Al", "N", "In", "N", "Al", "N", "Al", "N", "In", "N", "Al", "N", "Al", "N", "Al", "N", "Al", "N", "Al", "N", "Al", "N", "Al", "N", "Al", "N", "Al", "N", "Al", "N", "Al", "N", "Al", "N", "In", "N", "Ga", "N", "Ga", "N", "Ga", "N", "Ga", "N", "Ga", "N", "Ga", "N", "Ga", "N", "Ga", "N", "Ga", "N", "Ga", "N", "Ga", "N", "Ga", "N", "Ga", "N", "Ga", "N", "Ga", "N", "In", "N", "Ga", "N", "Ga", "N", "Ga", "N", "Ga", "N", "Ga", "N", "Ga", "N", "Ga", "N", "Ga", "N", "Ga", "N", "Ga", "N", "Ga", "N", "Ga", "N", "Ga", "N", "Ga", "N", "Ga", "N"], "positions_A": [[1.288, -0.0, 1.783], [3.412, -0.0, 1.668], [3.922, 1.598, 0.891], [0.554, 1.726, 0.853], [1.225, 4.771, 4.529], [3.148, 4.651, 4.589], [3.957, -0.0, 3.671], [0.573, -0.0, 3.757], [1.268, 3.182, 1.794], [3.249, 3.182, 1.794], [3.922, 4.766, 0.891], [0.554, 4.638, 0.853], [1.225, 1.593, 4.529], [3.148, 1.713, 4.589], [3.845, 3.182, 3.632], [0.631, 3.182, 3.611], [6.521, -0.0, 1.772], [8.455, -0.0, 1.781], [9.025, 1.614, 0.899], [5.865, 1.6, 0.891], [6.53, 4.749, 4.51], [8.435, 4.75, 4.504], [9.013, -0.0, 3.629], [6.09, -0.0, 3.618], [6.464, 3.182, 1.805], [8.384, 3.182, 1.808], [9.025, 4.75, 0.899], [5.865, 4.764, 0.891], [6.53, 1.615, 4.51], [8.435, 1.614, 4.504], [9.06, 3.182, 3.604], [5.813, 3.182, 3.621], [1.288, 3.182, 7.2], [3.412, 3.182, 7.085], [3.922, 4.78, 6.308], [0.554, 4.908, 6.27], [1.225, 1.589, 9.946], [3.148, 1.469, 10.006], [3.957, 3.182, 9.088], [0.573, 3.182, 9.174], [1.268, 0.0, 7.212], [3.249, 0.0, 7.211], [3.922, 1.584, 6.308], [0.554, 1.456, 6.27], [1.225, 4.775, 9.946], [3.148, 4.895, 10.006], [3.845, 0.0, 9.049], [0.631, 0.0, 9.028], [6.521, 3.182, 7.189], [8.455, 3.182, 7.198], [9.025, 4.796, 6.316], [5.865, 4.782, 6.308], [6.53, 1.567, 9.927], [8.435, 1.568, 9.922], [9.013, 3.182, 9.046], [6.09, 3.182, 9.035], [6.464, 0.0, 7.222], [8.384, 0.0, 7.226], [9.025, 1.568, 6.316], [5.865, 1.582, 6.308], [6.53, 4.797, 9.927], [8.435, 4.796, 9.922], [9.06, 0.0, 9.021], [5.813, 0.0, 9.038], [1.3, 6.364, 12.702], [3.411, 0.0, 12.701], [3.919, 1.605, 11.753], [0.592, 1.684, 11.702], [1.281, 4.78, 15.49], [3.243, 4.776, 15.49], [3.92, 6.364, 14.569], [0.591, 0.0, 14.661], [1.281, 3.182, 12.683], [3.242, 3.182, 12.693], [3.919, 4.759, 11.753], [0.592, 4.68, 11.702], [1.281, 1.584, 15.49], [3.243, 1.588, 15.49], [3.869, 3.182, 14.549], [0.662, 3.182, 14.544], [6.469, 0.0, 12.696], [8.43, 0.0, 12.7], [9.025, 1.605, 11.753], [5.861, 1.598, 11.754], [6.472, 4.765, 15.48], [8.409, 4.761, 15.481], [9.024, 6.364, 14.57], [5.861, 0.0, 14.557], [6.472, 3.182, 12.704], [8.41, 3.182, 12.711], [9.025, 4.759, 11.753], [5.861, 4.766, 11.754], [6.472, 1.599, 15.48], [8.409, 1.603, 15.481], [9.064, 3.182, 14.549], [5.819, 3.182, 14.546], [1.3, 3.182, 18.278], [3.411, 3.182, 18.278], [3.919, 4.787, 17.33], [0.592, 4.866, 17.279], [1.281, 1.598, 21.067], [3.243, 1.594, 21.066], [3.92, 3.182, 20.146], [0.591, 3.182, 20.237], [1.281, 0.0, 18.259], [3.242, 0.0, 18.27], [3.919, 1.577, 17.33], [0.592, 1.498, 17.279], [1.281, 4.766, 21.067], [3.243, 4.77, 21.066], [3.869, 6.364, 20.125], [0.662, 0.0, 20.121], [6.469, 3.182, 18.273], [8.43, 3.182, 18.277], [9.025, 4.787, 17.329], [5.861, 4.78, 17.33], [6.472, 1.583, 21.056], [8.409, 1.579, 21.058], [9.024, 3.182, 20.146], [5.861, 3.182, 20.133], [6.472, 0.0, 18.28], [8.41, 0.0, 18.288], [9.025, 1.577, 17.329], [5.861, 1.584, 17.33], [6.472, 4.781, 21.056], [8.409, 4.785, 21.058], [9.064, 6.364, 20.126], [5.819, 0.0, 20.122]]}, "superlattice_after_relaxing": {"cell_A": [[10.362, 0.0, 0.0], [0.0, 6.364, 0.0], [0.0, 0.0, 21.988]], "symbols": ["In", "N", "Al", "N", "Al", "N", "In", "N", "Al", "N", "Al", "N", "Al", "N", "Al", "N", "Al", "N", "Al", "N", "Al", "N", "Al", "N", "Al", "N", "Al", "N", "Al", "N", "Al", "N", "In", "N", "Al", "N", "Al", "N", "In", "N", "Al", "N", "Al", "N", "Al", "N", "Al", "N", "Al", "N", "Al", "N", "Al", "N", "Al", "N", "Al", "N", "Al", "N", "Al", "N", "Al", "N", "In", "N", "Ga", "N", "Ga", "N", "Ga", "N", "Ga", "N", "Ga", "N", "Ga", "N", "Ga", "N", "Ga", "N", "Ga", "N", "Ga", "N", "Ga", "N", "Ga", "N", "Ga", "N", "Ga", "N", "Ga", "N", "In", "N", "Ga", "N", "Ga", "N", "Ga", "N", "Ga", "N", "Ga", "N", "Ga", "N", "Ga", "N", "Ga", "N", "Ga", "N", "Ga", "N", "Ga", "N", "Ga", "N", "Ga", "N", "Ga", "N", "Ga", "N"], "positions_A": [[1.269, -0.0, 1.779], [3.386, -0.0, 1.579], [3.928, 1.627, 0.857], [0.545, 1.735, 0.87], [1.218, 4.77, 4.53], [3.142, 4.659, 4.573], [3.932, -0.0, 3.611], [0.568, 0.0, 3.759], [1.268, 3.182, 1.807], [3.238, 3.182, 1.79], [3.928, 4.737, 0.857], [0.545, 4.629, 0.87], [1.218, 1.594, 4.53], [3.142, 1.705, 4.573], [3.838, 3.182, 3.626], [0.623, 3.182, 3.617], [6.522, 0.0, 1.788], [8.455, -0.0, 1.785], [9.019, 1.62, 0.909], [5.846, 1.601, 0.952], [6.516, 4.752, 4.514], [8.422, 4.751, 4.503], [9.007, 0.0, 3.633], [6.069, 0.0, 3.624], [6.463, 3.182, 1.832], [8.379, 3.182, 1.82], [9.019, 4.744, 0.909], [5.847, 4.763, 0.952], [6.516, 1.612, 4.514], [8.422, 1.613, 4.503], [9.051, 3.182, 3.611], [5.803, 3.182, 3.636], [1.278, 3.182, 7.205], [3.402, 3.182, 7.085], [3.91, 4.781, 6.299], [0.546, 4.905, 6.27], [1.219, 1.577, 9.943], [3.128, 1.452, 9.999], [3.938, 3.182, 9.103], [0.567, 3.182, 9.186], [1.258, 0.0, 7.206], [3.238, 0.0, 7.205], [3.91, 1.583, 6.299], [0.546, 1.459, 6.27], [1.219, 4.787, 9.943], [3.128, 4.913, 9.999], [3.842, 0.0, 9.039], [0.618, 0.0, 9.016], [6.504, 3.182, 7.187], [8.443, 3.182, 7.191], [9.016, 4.795, 6.311], [5.851, 4.782, 6.308], [6.52, 1.565, 9.908], [8.416, 1.565, 9.877], [9.01, 3.182, 9.033], [6.068, 3.182, 9.03], [6.452, 0.0, 7.214], [8.373, 0.0, 7.211], [9.016, 1.569, 6.311], [5.851, 1.582, 6.308], [6.52, 4.799, 9.908], [8.416, 4.799, 9.877], [9.053, 0.0, 8.998], [5.801, 0.0, 9.028], [1.31, 6.364, 12.7], [3.423, 0.0, 12.762], [3.918, 1.577, 11.784], [0.597, 1.677, 11.688], [1.289, 4.781, 15.489], [3.253, 4.772, 15.504], [3.934, 6.364, 14.605], [0.6, -0.0, 14.658], [1.281, 3.182, 12.669], [3.255, 3.182, 12.695], [3.918, 4.787, 11.784], [0.597, 4.687, 11.688], [1.289, 1.583, 15.489], [3.253, 1.592, 15.504], [3.876, 3.182, 14.554], [0.671, 3.182, 14.537], [6.467, 0.0, 12.679], [8.43, 0.0, 12.699], [9.029, 1.601, 11.745], [5.877, 1.597, 11.696], [6.483, 4.764, 15.475], [8.421, 4.76, 15.485], [9.032, 6.364, 14.569], [5.877, -0.0, 14.549], [6.47, 3.182, 12.677], [8.412, 3.182, 12.702], [9.029, 4.763, 11.745], [5.877, 4.767, 11.696], [6.483, 1.6, 15.475], [8.421, 1.604, 15.485], [9.07, 3.182, 14.544], [5.829, 3.182, 14.53], [1.313, 3.182, 18.274], [3.425, 3.182, 18.274], [3.934, 4.788, 17.338], [0.604, 4.869, 17.281], [1.289, 1.609, 21.075], [3.266, 1.612, 21.073], [3.934, 3.182, 20.132], [0.602, 3.182, 20.228], [1.29, -0.0, 18.269], [3.256, -0.0, 18.281], [3.934, 1.576, 17.338], [0.603, 1.495, 17.281], [1.289, 4.755, 21.075], [3.266, 4.752, 21.073], [3.875, 6.364, 20.141], [0.675, -0.0, 20.137], [6.484, 3.182, 18.275], [8.444, 3.182, 18.288], [9.036, 4.788, 17.338], [5.877, 4.781, 17.33], [6.482, 1.586, 21.074], [8.427, 1.583, 21.102], [9.03, 3.182, 20.162], [5.88, 3.182, 20.137], [6.484, -0.0, 18.289], [8.424, -0.0, 18.306], [9.036, 1.576, 17.338], [5.877, 1.583, 17.33], [6.482, 4.778, 21.074], [8.427, 4.781, 21.102], [9.069, 6.364, 20.153], [5.833, -0.0, 20.135]]}, "run_times": ["r²SCAN+rVV10 relaxation of a strained layer in VASP, 2 runs (32 atoms): 1,158 to 1,159 s each on 16 vCPUs (AMD EPYC).", "r²SCAN and HSE06 levels of a strained layer in VASP, 2 runs (32 atoms): 1,119 to 5,282 s each on 16 vCPUs (AMD EPYC).", "r²SCAN levels of a strained layer, without and with spin–orbit coupling, in VASP, 2 runs (32 atoms): 563 to 2,038 s each on 16 vCPUs (AMD EPYC).", "r²SCAN relaxation of the superlattice in VASP, 3 runs (128 atoms): 5,815 to 6,285 s each on 60 vCPUs (AMD EPYC)."]}